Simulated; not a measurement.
{"formula": "LaNiRhSbP", "space_group": "P4/nmm", "property": "electric field gradients and quadrupole couplings", "method": {"name": "r²SCAN", "program": "dft", "known_error": "In our tests on 74 crystals, 83 quadrupole couplings of various elements lay typically 10% from the measured ones, and within 25% four times in five, though small ones can be far off."}, "notes": ["Spin–orbit coupling is left out, which can move the gradients at and beside Sb. In our tests it moved some heavy elements' by next to nothing, and Bi's in Bi₂Se₃ by over half."], "caution": "Some of these results are doubtful; see the notes after them.", "structure": {"origin_choice": 2, "cell": {"a": 4.322, "c": 9.932}, "sites": [["La", "2c", 0.25, 0.25, 0.2776], ["Ni", "2c", 0.25, 0.25, 0.5879], ["Rh", "2a", 0.75, 0.25, 0], ["Sb", "2c", 0.25, 0.25, 0.8507], ["P", "2b", 0.75, 0.25, 0.5]], "relaxed_in": "r²SCAN", "starting_structure": "a calculated one from the Open Quantum Materials Database"}, "values": {"sites": null}, "ground_state": {"method": "r²SCAN", "program": "dft", "energy_above_hull_meV_per_atom": 40, "magnetic_order": "none"}, "notes_on_the_results": {"notes": ["The gradients are for atoms at rest. Vzz is the tensor's principal value of largest size, in 10²¹ V/m², and η its asymmetry. C_Q is the size of eQVzz/h, for ¹²¹Sb, which has spin 5/2 and Q = −543 mb (Stone, IAEA, INDC(NDS)-0833, 2021). None is given as a value, since a gradient at Sb didn't settle.", "The gradient at Sb didn't settle, since its Vzz of about +0.02 changes by 0.06 on a coarser mesh of k-points.", "Vzz at other sites: La −6.02, Ni +0.13, Rh −2.29, P −3.70.", "At another element's site that isn't called unsure, a coarser mesh of k-points may change the gradient by up to a quarter, or by 0.04 × 10²¹ V/m² where it is small."]}, "run_times": {"this_property": ["r²SCAN single point with electric field gradients (10 atoms, 2,250 k-points): 15 s on 16 vCPUs (AMD EPYC).", "r²SCAN single point with electric field gradients (10 atoms, 1,024 k-points): 48 s on 4 vCPUs (Intel Xeon).", "Together these used 7.2 vCPU-minutes."]}}